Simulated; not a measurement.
{"formula": "La2ZnSi3", "space_group": "Fmmm", "property": "relaxed structure and formation energy", "method": {"name": "r²SCAN", "program": "dft", "known_error": "On alloys and other crystals with few anions or none in our tests, it missed measured formation enthalpies by 0.05 eV per atom and volumes by 1.5% on average. Its competing phases and elements may have used any of our builds. Put on one zero, their energies agreed within 0.13 meV per atom in nine of ten, but about one magnetic run in fifty ended in another state."}, "notes": ["A learned potential took the relaxation's first steps, and DFT finished it. No distortion of lower symmetry was looked for, except any that an order of spins or orbitals brings, so the crystal may be unstable against one.", "The hull is built from a list of measured and predicted phases of these elements, in the same method. Most of those were relaxed by a learned potential and then loosely by DFT, which in a few left the potential's cell as it was.", "The states at the Fermi level are averaged over about 0.1 eV.", "A label such as La1 counts that element's sites, in the structure's order.", "The formation energy is relative to double hcp La, hcp Zn and diamond Si.", "Our list of phases has no other structure of this formula, so none was compared."], "values": {"formation_energy_eV_per_atom": -0.763, "energy_above_hull_meV_per_atom": 0, "cohesive_energy_eV_per_atom": 4.65, "band_gap_eV": 0.0, "states_at_fermi_level_per_eV_per_atom": 0.22, "unenhanced_sommerfeld_coefficient_mJ_per_K2_per_mol_of_atoms": 0.51, "density_g_per_cm3": 5.42, "volume_Å3_per_atom": 21.84, "magnetic_order": "none", "dimensions_of_bonding": 3, "is_polar": false, "nearest_neighbours_Å": {"Si–Si": 2.37, "Zn–Si": 2.37, "La–Si": 3.23}, "neighbours": {"La1": "8 Si at 3.26 Å and 4 Zn at 3.27 Å", "La2": "10 Si (6 at 3.23 and 4 at 3.30 Å) and 2 Zn at 3.29 Å", "Zn": "3 Si (2 at 2.37 and 1 at 2.38 Å) and 6 La (4 at 3.27 and 2 at 3.29 Å)", "Si1": "2 Si at 2.37 Å, 1 Zn at 2.38 Å and 6 La (2 at 3.23 and 4 at 3.26 Å)", "Si2": "1 Zn at 2.37 Å, 2 Si at 2.37 Å and 6 La (2 at 3.23, 2 at 3.26 and 2 at 3.30 Å)"}, "lowest_mixture_of_other_formulas": [{"formula": "La3Zn2Si4", "space_group": "C2/m", "share_of_atoms": 0.75, "formation_energy_eV_per_atom": -0.773, "structure_is_from": "Alexandria"}, {"formula": "LaSi2", "space_group": "I4_1/amd", "share_of_atoms": 0.25, "formation_energy_eV_per_atom": -0.705, "structure_is_from": "the Materials Project"}], "energy_above_that_mixture_meV_per_atom": -6}, "structure": {"cell": {"a": 8.221, "b": 8.967, "c": 14.222}, "sites": [["La", "8f", 0.25, 0.25, 0.25], ["La", "8h", 0, 0.2444, 0], ["Zn", "8i", 0, 0, 0.3339], ["Si", "8i", 0, 0, 0.1667], ["Si", "16n", 0.2501, 0, 0.0833]], "relaxed_in": "r²SCAN", "before_relaxation": {"source": "a calculated one from the Alexandria database", "space_group": "Fmmm", "cell": {"a": 8.254, "b": 8.861, "c": 14.311}, "sites": [["La", "8f", 0.25, 0.25, 0.25], ["La", "8h", 0, 0.244, 0], ["Zn", "8i", 0, 0, 0.334], ["Si", "8i", 0, 0, 0.1667], ["Si", "16n", 0.2495, 0, 0.0829]]}}, "notes_on_the_results": {"notes": ["The relaxed crystal is itself among the listed phases, one from Alexandria.", "No lower state came from starting with parallel spins.", "It has no gap, as the valence and conduction bands overlap, by at least 0.47 eV."]}, "run_times": {"relaxation_and_ground_state": ["The learned potential PET-MAD, first guess at the structure, which DFT may not use (12 atoms): 11 s on 4 vCPUs (AMD EPYC).", "r²SCAN single point, 4 runs (12 atoms): from 10 s (147 k-points, light settings) to 22 s (147 k-points, spin-polarised, light settings) on 4 vCPUs (AMD EPYC), summing to 65 s.", "r²SCAN single point (12 atoms, 360 k-points): 9 s on 16 vCPUs (AMD EPYC).", "r²SCAN relaxation (12 atoms, 144 k-points, 5 steps): 11 s on 16 vCPUs (AMD EPYC).", "r²SCAN single point with band energies, 4 runs (12 atoms, 192 k-points): from 10 s (bands at 55 k-points) to 25 s (bands at 500 k-points) on 16 vCPUs (AMD EPYC), summing to 60 s.", "Together these used 26 vCPU-minutes."]}}